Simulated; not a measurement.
{"formula": "K3WO3F3", "space_group": "R3", "property": "band gap", "method": {"name": "HSE06, without phonons or spin–orbit coupling, but for the values that name the coupling", "program": "dft"}, "notes": ["The change that spin–orbit coupling makes to the gap is from HSE06 made self-consistent with it.", "Coordinates of k are in the reciprocal axes of the conventional cell."], "structure": {"cell": {"a": 6.231, "c": 15.25}, "sites": [["K", "3a", 0, 0, 0], ["K", "3a", 0, 0, 0.2362], ["K", "3a", 0, 0, 0.5019], ["W", "3a", 0, 0, 0.7468], ["O", "9b", 0.0503, 0.4506, 0.4643], ["F", "9b", 0.1243, 0.719, 0.3176]], "relaxed_in": "r²SCAN", "starting_structure": "a calculated one, made by putting other elements into a structure from the Materials Project or the Crystallography Open Database and relaxing it with the learned potential PET-OMat"}, "values": {"band_gap_eV": 6.21, "gap_type": "direct", "valence_top_at": "zone-boundary point k = (0, 0, 1.5)", "conduction_bottom_at": "zone-boundary point k = (0, 0, 1.5)", "least_direct_gap_eV": 6.21, "band_gap_with_spin_orbit_eV": 6.13, "least_direct_gap_with_spin_orbit_eV": 6.13}, "measured": ["Measured on K3WO3F3 (phase not stated): band gap 4.3 eV (single crystal, inter-band transition energy).", "Measured on K3WO3F3 (monoclinic, Cm): band gap 4.3 eV (298 K).", "Measured on K3WO3F3 (monoclinic, Cm): band gap 4.3 eV (298 K, minimum energy of interband transitions)."], "ground_state": {"method": "r²SCAN", "program": "dft", "energy_above_hull_meV_per_atom": 0, "band_gap_eV": 5.05, "band_gap_with_spin_orbit_eV": 4.96, "magnetic_order": "none"}, "notes_on_the_results": {"on_the_method": {"known_error": "In our tests on 35 oxides of early transition metals to which it gave over 4 eV, HSE06's gap was always wider than the measured one, mostly an edge of absorption, by 1.0 eV on average."}}, "run_times": {"this_property": ["HSE06 single point with band energies, 2 runs (10 atoms, 3×3×3 k-mesh): 15 s (bands at 1 k-point) and 16 s (bands at 4 k-points) on 16 vCPUs (Intel Xeon).", "HSE06+SOC single point with band energies (10 atoms, 3×3×3 k-mesh, bands at 1 k-point): 80 s on 16 vCPUs (Intel Xeon).", "Together these used 30 vCPU-minutes."]}}